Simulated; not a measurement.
{"formula": "Y4TeSe3", "space_group": "Pm-3m", "property": "band gap", "method": {"name": "HSE06, without phonons or spin–orbit coupling", "program": "dft", "known_error": "In our tests HSE06 closed several narrow gaps, of up to 0.3 eV, and an optical one of 0.75 eV. A zero can also be false where the real crystal has a lower symmetry."}, "notes": ["The calculation keeps the crystal's symmetry, so it could miss a gap that needs orbitals or charges to order, or atoms to pair."], "values": {"band_gap_eV": 0.0, "band_gap_with_spin_orbit_eV": null}, "structure": {"cell": {"a": 5.853}, "sites": [["Y", "1a", 0, 0, 0], ["Y", "3c", 0, 0.5, 0.5], ["Te", "1b", 0.5, 0.5, 0.5], ["Se", "3d", 0.5, 0, 0]], "relaxed_in": "r²SCAN+rVV10", "starting_structure": "a calculated one from the Alexandria database"}, "ground_state": {"method": "r²SCAN+rVV10", "program": "dft", "energy_above_hull_meV_per_atom": 80, "band_gap_eV": 0.0, "band_gap_with_spin_orbit_eV": 0.0, "magnetic_order": "none"}, "notes_on_the_results": {"notes": ["HSE06 with spin–orbit coupling wasn't run, since so plain a metal would have no gap with it either.", "The remaining notes are on the crystal's structure and ground state.", "Another structure of this formula, one from Alexandria in space group P6_3/mmc, lies 74 meV per atom below the crystal."]}, "run_times": {"this_property": ["HSE06 single point with band energies (8 atoms, 5×5×5 k-mesh, bands at 5 k-points): 15 s on 16 vCPUs (AMD EPYC)."]}}